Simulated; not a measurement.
{"formula": "Sc4MnRu3", "space_group": "I4/mmm", "property": "relaxed structure and formation energy", "method": {"name": "r²SCAN", "program": "dft", "known_error": "On magnetic metals in our tests, it missed measured formation enthalpies by 0.08 eV per atom and volumes by 2% on average. Its competing phases and elements may have used any of our builds. Put on one zero, their energies agreed within 0.13 meV per atom in nine of ten, but about one magnetic run in fifty ended in another state."}, "notes": ["A learned potential took the relaxation's first steps, and DFT finished it. No distortion of lower symmetry was looked for, except any that an order of spins or orbitals brings, so the crystal may be unstable against one.", "The hull is built from a list of measured and predicted phases of these elements, in the same method. Most of those were relaxed by a learned potential and then loosely by DFT, which in a few left the potential's cell as it was.", "In our tests the cohesive energies of 22 transition metals missed by 0.4 eV per atom on average, and a compound carries its elements' errors in proportion.", "The states at the Fermi level are averaged over about 0.1 eV.", "A label such as Ru1 counts that element's sites, in the structure's order.", "The formation energy is relative to hcp Sc (ferromagnetic in r²SCAN, unlike the real metal; the moments lower that metal by about 40 meV per Sc atom), antiferromagnetic δ-Mn (lower in r²SCAN than its usual form) and hcp Ru.", "Our list of phases has no other structure of this formula, so none was compared.", "r²SCAN can give a metal moments that are too large, or that the real one lacks, and can choose the wrong order."], "values": {"formation_energy_eV_per_atom": -0.509, "energy_above_hull_meV_per_atom": 0, "cohesive_energy_eV_per_atom": 5.29, "band_gap_eV": 0.0, "states_at_fermi_level_per_eV_per_atom": 0.55, "unenhanced_sommerfeld_coefficient_mJ_per_K2_per_mol_of_atoms": 1.3, "density_g_per_cm3": 6.62, "volume_Å3_per_atom": 16.87, "magnetic_order": "antiferromagnetic", "kind_of_order_is_decided_in_this_method": true, "net_moment_μB_per_formula_unit": 0.0, "dimensions_of_bonding": 3, "is_polar": false, "nearest_neighbours_Å": {"Sc–Ru": 2.73, "Sc–Mn": 2.84}, "neighbours": {"Sc": "6 Ru (2 at 2.73, 2 at 2.78 and 2 at 2.84 Å), 2 Mn at 2.84 Å and 6 Sc (1 at 3.10, 4 at 3.22 and 1 at 3.39 Å)", "Mn": "8 Sc at 2.84 Å and 6 Ru (2 at 3.20 and 4 at 3.22 Å)", "Ru1": "8 Sc at 2.84 Å, 4 Mn at 3.22 Å and 2 Ru at 3.29 Å", "Ru2": "8 Sc (4 at 2.73 and 4 at 2.78 Å), 1 Mn at 3.20 Å and 5 Ru (4 at 3.23 and 1 at 3.29 Å)"}, "lowest_mixture_of_other_formulas": [{"formula": "Sc6MnRu5", "space_group": "Immm", "share_of_atoms": 0.5, "formation_energy_eV_per_atom": -0.535, "structure_is_from": "Alexandria"}, {"formula": "Sc3Ru2", "space_group": "I4/mmm", "share_of_atoms": 0.417, "formation_energy_eV_per_atom": -0.564, "structure_is_by_analogy": true}, {"formula": "Mn", "share_of_atoms": 0.083}], "energy_above_that_mixture_meV_per_atom": -7}, "structure": {"cell": {"a": 4.56, "c": 12.983}, "sites": [["Sc", "8g", 0, 0.5, 0.1307], ["Mn", "2a", 0, 0, 0], ["Ru", "2b", 0, 0, 0.5], ["Ru", "4e", 0, 0, 0.2464]], "relaxed_in": "r²SCAN", "before_relaxation": {"source": "a calculated one from the Alexandria database", "space_group": "I4/mmm", "cell": {"a": 4.576, "c": 12.946}, "sites": [["Sc", "8g", 0, 0.5, 0.1296], ["Mn", "2a", 0, 0, 0], ["Ru", "2b", 0, 0, 0.5], ["Ru", "4e", 0, 0, 0.2457]]}}, "run_times": {"relaxation_and_ground_state": ["The learned potential PET-OMat, first guess at the structure, which DFT may not use (8 atoms): 9 s on 4 vCPUs (AMD EPYC).", "r²SCAN single point, 5 runs (8 atoms, spin-polarised): from 8 s (75 k-points) to 34 s (800 k-points) on 4 vCPUs (AMD EPYC), summing to 82 s.", "r²SCAN single point, 5 runs (16 atoms, spin-polarised): from 10 s (196 k-points, light settings) to 37 s (392 k-points) on 16 vCPUs (AMD EPYC), summing to 96 s.", "r²SCAN relaxation, 2 runs (spin-polarised): 8 s (8 atoms, 256 k-points, 4 steps) and 23 s (16 atoms, 144 k-points, 5 steps) on 16 vCPUs (AMD EPYC).", "r²SCAN single point with band energies (16 atoms, 392 k-points, bands at 276 k-points, spin-polarised): 84 s on 16 vCPUs (AMD EPYC).", "Together these used 62 vCPU-minutes."]}}